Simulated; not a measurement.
{"material": "amorphous SiO₂/largely crystalline HfO₂ with an oxide layer of Ho, at 3.6×10¹⁴ cations/cm²", "family": "thinner and thicker dipole layers between amorphous silica and largely crystalline hafnia", "design": {"dopant": "Ho", "codopant": null, "share": 50, "cations": 4}, "added_cations_1e14_per_cm2": {"Ho": 3.63}, "method": "Learned potentials made this structure. NEP89 quenched the two films, and PET-MAD relaxed them, and then, with every mass set to 25 u, melted the middle of the stack at 5000 K, held it at 3200 K for 4.5 ps, cooled it to 1400 K in 9 ps and then to 100 K, and relaxed it. r²SCAN in our DFT code at 500 eV (PAW, Γ point, dipole correction) then relaxed it for up to 12 steps, towards 0.12 eV/Å. Atoms tagged 0 stayed where the potentials put them, and those tagged 2 moved as one body. The undoped stacks' and crystalline oxides' values were calculated beforehand in our DFT code, with the same PAW files. A threshold shift is the vacuum step of a blank, which is the same stack with a layer of HfO₂, less this stack's. The learned potential is poor for open 4f shells, so it melted Y in place of Ho, and only the DFT relaxation tells the two apart. There Ho is trivalent, with its 4f electrons held in the core, so their levels are left out of the gap. The blank's layer has as many cations as this one. What HSE06 adds to the blank is taken from a blank with eight. No cell was tested for whether bonds still join the silica to the hafnia.", "check_against_measurements": "At this dose the method failed its check. With La, Al and Y, mean shifts from the blank were 0.165 V off, where predicting no shift gives 0.166, though the three came out in the measured order. From the stack with no layer, which wasn't the check's zero, they were 0.05 V off. The measured values were interpolated or scaled from other doses, and the other elements and quantities are unchecked at this one. No measured shift was compared for Ho.", "limits": "There is no silicon channel, gate metal or fixed charge, and the layer was put at the interface by hand. The potentials have no explicit long-range electrostatics. PET-MAD's energies favour large dipoles more than r²SCAN's do, so it probably exaggerates differences between layers. The slab's free faces can set its gap. The melt's height is fixed by an assumed volume for each oxide, which the added thickness mostly repeats.", "note": "This is one small glass. Its step scatters from glass to glass by 0.6 to 1.2 V, depending on the layer, so only the mean of many is a prediction. A state's shares are as our DFT code divides it among the atoms, and another division would give other shares.", "caution": "Some of these results are doubtful; see the notes after them.", "zero_of_the_shifts": "The blank only adds HfO₂ to HfO₂, which should shift nothing, yet its vacuum step lies 0.21 ± 0.05 V from that of the stack with no layer, for an unknown cause. So the zero of these shifts is unsure by about that much, and those from the blank were mostly more negative than the measured ones. This layer's mean shift is negative from the blank and positive from the stack with no layer, so the calculation doesn't show which way it moves a threshold.", "threshold_shift_of_all_cells_V": {"mean": -0.063, "standard_error": 0.062, "cells": 128, "mean_from_the_stack_with_no_layer": 0.15}, "r2SCAN": {"vacuum_step_hafnia_less_silica_eV": -1.778, "slab_gap_eV": 4.06, "highest_filled_state_shares": {"O": 0.94, "Si": 0.04, "Hf": 0.0, "Ho": 0.02}, "lowest_empty_state_shares": {"O": 0.41, "Si": 0.0, "Hf": 0.59, "Ho": 0.01}, "threshold_shift_V": -0.09, "largest_force_left_eV_per_angstrom": 0.085, "dopants": {"Ho": {"effective_coordination_number": 5.0, "oxygen_bond_angstrom": 2.211, "share_of_its_oxygens_on_Si": 0.38, "share_of_its_oxygens_on_Hf": 0.75}}, "Si_O_Si_bridges": 44, "oxygens_on_one_Si": 8, "O_O_bonds": 0}, "structure_from_the_learned_potentials": {"cell_angstrom": [10.5, 10.5, 28.0], "elements": "O O O O Si O O Si Si Si O O Si O O O O Si Si O O O O O Si Si O Si O O O O O Si Si Si O Si Si Si Si O O O O O O Si O O O O O O O O O O Si Si Si O O Si O O Si O O O Si O O O Hf O O Hf O O O Hf O O Hf O Hf Hf O O O O Hf Hf Hf O O O Hf Hf O O O O O O O Hf Hf Hf Hf O O Hf Hf O O O O Hf O O Hf Hf O Hf O Hf O O O Hf O O O O O O Hf O O O O O O O O O Ho O O Ho Ho Ho", "tags": "0100101111100111011011101001101010000000011100100110101000010000011011102121121212222122211211122112222222111111122211111211211212121212222212111111111111", "positions_angstrom": [[6.782, 2.084, 7.517], [8.816, 8.408, 10.992], [2.41, 1.189, 8.314], [6.141, 0.869, 5.277], [1.782, 5.534, 12.286], [6.708, 7.78, 6.545], [5.161, 7.117, 12.353], [0.063, 2.027, 10.956], [0.075, 5.051, 9.822], [6.203, 9.917, 13.774], [4.76, 2.283, 12.038], [4.824, 8.987, 5.398], [7.979, 6.825, 6.963], [6.318, 0.652, 14.844], [4.565, 6.171, 9.906], [1.336, 5.681, 10.709], [10.348, 5.186, 8.199], [2.463, 0.417, 9.744], [8.421, 7.2, 9.93], [9.706, 1.882, 7.919], [1.483, 1.24, 10.722], [2.36, 6.817, 13.155], [9.301, 5.905, 10.32], [5.014, 4.557, 7.714], [5.151, 0.929, 11.192], [10.426, 5.354, 6.583], [1.465, 5.712, 6.131], [9.429, 5.449, 13.729], [2.081, 9.383, 9.376], [2.702, 5.34, 8.409], [0.026, 3.485, 10.242], [10.083, 3.88, 6.027], [9.833, 6.118, 15.182], [9.359, 0.531, 8.754], [7.016, 2.098, 5.904], [4.957, 0.007, 6.005], [5.346, 5.989, 5.455], [6.513, 0.741, 8.374], [1.21, 9.049, 8.037], [5.143, 7.518, 6.065], [9.977, 2.309, 6.373], [6.924, 6.783, 10.346], [10.374, 2.031, 12.528], [8.491, 4.183, 13.839], [9.336, 6.486, 6.088], [7.905, 10.429, 8.392], [3.821, 0.287, 10.572], [2.366, 6.455, 7.282], [0.948, 1.643, 6.038], [5.062, 8.916, 14.362], [6.119, 1.15, 9.9], [7.331, 5.355, 7.153], [2.412, 4.173, 18.889], [8.602, 1.874, 5.564], [3.954, 3.61, 9.982], [1.222, 7.476, 7.827], [6.362, 3.542, 5.504], [3.753, 7.246, 6.928], [2.174, 0.802, 6.718], [5.638, 6.237, 11.129], [5.979, 4.816, 6.433], [10.334, 9.829, 8.312], [5.356, 10.391, 7.603], [4.13, 4.898, 9.03], [1.809, 9.721, 6.69], [3.022, 4.413, 12.347], [4.312, 3.761, 11.569], [3.577, 0.885, 5.897], [9.454, 1.02, 10.283], [5.649, 4.686, 11.7], [8.807, 8.305, 12.656], [8.545, 7.534, 8.283], [7.664, 5.535, 20.897], [9.407, 4.22, 18.702], [2.412, 6.654, 21.193], [5.991, 4.211, 18.728], [0.412, 5.111, 13.066], [9.414, 1.402, 21.194], [5.591, 6.983, 18.64], [7.662, 8.061, 20.704], [9.241, 1.207, 15.048], [4.162, 4.07, 22.293], [4.154, 2.814, 20.71], [5.913, 8.027, 22.656], [2.412, 1.405, 21.195], [0.74, 4.538, 17.03], [5.914, 6.653, 21.188], [4.162, 9.32, 22.291], [2.415, 5.22, 22.723], [0.818, 1.681, 17.083], [9.532, 9.398, 18.553], [0.66, 8.06, 20.707], [7.672, 8.393, 18.517], [2.494, 0.487, 17.191], [4.172, 3.116, 18.572], [5.916, 5.219, 22.717], [0.661, 2.811, 20.712], [5.59, 6.03, 15.232], [5.879, 0.419, 17.307], [5.914, 1.403, 21.193], [9.414, 2.775, 22.665], [2.41, 8.027, 22.663], [5.913, 10.467, 22.72], [2.414, 10.469, 22.721], [4.162, 0.288, 20.901], [7.662, 2.811, 20.709], [5.904, 9.513, 18.944], [9.435, 5.693, 17.236], [7.684, 3.111, 18.599], [0.694, 3.055, 18.572], [4.18, 8.481, 18.65], [0.6, 7.155, 17.062], [2.918, 6.886, 15.773], [0.663, 9.316, 22.292], [7.664, 9.315, 22.29], [9.414, 10.466, 22.721], [7.739, 4.394, 16.75], [2.53, 6.96, 18.961], [7.733, 6.926, 17.168], [4.366, 7.108, 14.178], [9.459, 6.88, 19.064], [7.664, 0.286, 20.903], [2.376, 5.656, 17.369], [6.08, 5.604, 17.098], [9.412, 8.024, 22.659], [0.621, 8.26, 18.7], [4.14, 4.711, 17.133], [7.665, 4.069, 22.29], [7.501, 9.72, 17.027], [9.412, 5.218, 22.719], [2.218, 9.5, 18.556], [0.664, 4.068, 22.296], [2.48, 1.64, 19.036], [5.912, 2.778, 22.661], [1.413, 9.957, 15.625], [0.664, 0.284, 20.902], [0.665, 5.533, 20.903], [2.412, 2.778, 22.666], [9.415, 6.652, 21.19], [4.154, 8.063, 20.707], [9.382, 1.727, 19.039], [4.162, 5.537, 20.902], [5.868, 1.659, 19.028], [8.729, 6.714, 12.958], [4.136, 1.767, 17.001], [4.223, 9.689, 17.025], [7.455, 1.861, 17.025], [7.61, 9.121, 13.41], [7.627, 2.564, 14.893], [5.8, 10.474, 12.29], [10.2, 8.897, 13.332], [1.013, 7.7, 14.911], [0.268, 0.48, 13.886], [9.318, 0.567, 17.127]]}, "structure_after_r2SCAN": {"cell_angstrom": [10.5, 10.5, 28.0], "elements": "O O O O Si O O Si Si Si O O Si O O O O Si Si O O O O O Si Si O Si O O O O O Si Si Si O Si Si Si Si O O O O O O Si O O O O O O O O O O Si Si Si O O Si O O Si O O O Si O O O Hf O O Hf O O O Hf O O Hf O Hf Hf O O O O Hf Hf Hf O O O Hf Hf O O O O O O O Hf Hf Hf Hf O O Hf Hf O O O O Hf O O Hf Hf O Hf O Hf O O O Hf O O O O O O Hf O O O O O O O O O Ho O O Ho Ho Ho", "tags": "0100101111100111011011101001101010000000011100100110101000010000011011102121121212222122211211122112222222111111122211111211211212121212222212111111111111", "positions_angstrom": [[6.782, 2.084, 7.517], [8.784, 8.428, 10.911], [2.41, 1.189, 8.314], [6.141, 0.869, 5.277], [1.872, 5.54, 12.181], [6.708, 7.78, 6.545], [5.288, 7.154, 12.242], [0.107, 2.035, 10.94], [0.148, 5.048, 9.796], [6.282, 9.889, 13.66], [4.743, 2.24, 12.015], [4.824, 8.987, 5.398], [7.979, 6.825, 6.963], [6.378, 0.64, 14.707], [4.585, 6.163, 9.892], [1.456, 5.663, 10.612], [10.348, 5.186, 8.199], [2.479, 0.396, 9.727], [8.468, 7.169, 9.899], [9.706, 1.882, 7.919], [1.517, 1.208, 10.729], [2.497, 6.827, 12.993], [9.439, 5.959, 10.338], [5.014, 4.557, 7.714], [5.166, 0.914, 11.146], [10.426, 5.354, 6.583], [1.465, 5.712, 6.131], [9.439, 5.438, 13.546], [2.08, 9.365, 9.378], [2.702, 5.34, 8.409], [0.09, 3.485, 10.218], [10.083, 3.88, 6.027], [9.832, 6.083, 14.997], [9.359, 0.531, 8.754], [7.016, 2.098, 5.904], [4.957, 0.007, 6.005], [5.346, 5.989, 5.455], [6.513, 0.741, 8.374], [1.21, 9.049, 8.037], [5.143, 7.518, 6.065], [9.977, 2.309, 6.373], [7.007, 6.615, 10.258], [10.45, 2.054, 12.51], [8.577, 4.119, 13.595], [9.336, 6.486, 6.088], [7.905, 10.429, 8.392], [3.86, 0.247, 10.51], [2.366, 6.455, 7.282], [0.948, 1.643, 6.038], [5.174, 8.889, 14.284], [6.133, 1.2, 9.881], [7.331, 5.355, 7.153], [2.504, 4.002, 18.591], [8.602, 1.874, 5.564], [3.953, 3.598, 9.964], [1.222, 7.476, 7.827], [6.362, 3.542, 5.504], [3.753, 7.246, 6.928], [2.174, 0.802, 6.718], [5.705, 6.188, 11.069], [5.979, 4.816, 6.433], [10.334, 9.829, 8.312], [5.356, 10.391, 7.603], [4.13, 4.898, 9.03], [1.809, 9.721, 6.69], [3.036, 4.361, 12.334], [4.323, 3.724, 11.546], [3.577, 0.885, 5.897], [9.484, 1.03, 10.282], [5.653, 4.653, 11.68], [8.839, 8.285, 12.557], [8.545, 7.534, 8.283], [7.762, 5.364, 20.584], [9.511, 4.044, 18.424], [2.51, 6.484, 20.881], [6.098, 4.048, 18.436], [0.477, 5.232, 12.954], [9.512, 1.232, 20.882], [5.681, 6.819, 18.345], [7.76, 7.891, 20.392], [9.324, 1.042, 14.797], [4.26, 3.9, 21.981], [4.252, 2.643, 20.398], [6.01, 7.856, 22.344], [2.51, 1.235, 20.882], [0.832, 4.363, 16.723], [6.012, 6.482, 20.876], [4.259, 9.149, 21.979], [2.513, 5.05, 22.411], [0.904, 1.511, 16.771], [9.624, 9.212, 18.229], [0.757, 7.89, 20.395], [7.748, 8.242, 18.213], [2.591, 0.328, 16.923], [4.277, 2.961, 18.262], [6.013, 5.048, 22.405], [0.758, 2.641, 20.4], [5.696, 5.933, 14.984], [5.979, 0.279, 16.98], [6.011, 1.233, 20.881], [9.511, 2.605, 22.353], [2.508, 7.857, 22.35], [6.01, 10.297, 22.408], [2.511, 10.299, 22.409], [4.26, 0.118, 20.589], [7.76, 2.64, 20.397], [5.992, 9.349, 18.632], [9.538, 5.538, 16.984], [7.793, 2.942, 18.311], [0.788, 2.882, 18.258], [4.272, 8.318, 18.344], [0.735, 6.954, 16.799], [3.041, 6.819, 15.597], [0.76, 9.146, 21.98], [7.761, 9.145, 21.978], [9.511, 10.295, 22.409], [7.844, 4.214, 16.45], [2.622, 6.786, 18.684], [7.821, 6.743, 16.921], [4.47, 7.09, 14.045], [9.581, 6.708, 18.771], [7.761, 0.116, 20.591], [2.47, 5.484, 17.095], [6.184, 5.437, 16.824], [9.51, 7.854, 22.347], [0.726, 8.099, 18.4], [4.241, 4.543, 16.834], [7.762, 3.899, 21.977], [7.591, 9.554, 16.712], [9.51, 5.048, 22.407], [2.313, 9.337, 18.282], [0.761, 3.897, 21.984], [2.568, 1.474, 18.73], [6.009, 2.608, 22.349], [1.464, 9.752, 15.398], [0.761, 0.114, 20.59], [0.763, 5.363, 20.591], [2.509, 2.607, 22.354], [9.512, 6.482, 20.878], [4.252, 7.893, 20.395], [9.491, 1.546, 18.737], [4.26, 5.366, 20.59], [5.966, 1.501, 18.712], [8.676, 6.699, 12.838], [4.218, 1.629, 16.7], [4.304, 9.563, 16.751], [7.609, 1.688, 16.759], [7.7, 9.142, 13.332], [7.799, 2.474, 14.678], [5.842, 10.432, 12.195], [10.274, 8.813, 13.178], [1.099, 7.574, 14.687], [0.388, 0.367, 13.694], [9.412, 0.384, 16.851]]}, "notes_on_the_results": {"known_limit": "Where our DFT code holds a lanthanide's 4f shell in the core, it uses pslibrary's PAW files with an added f projector. That projector was set by agreement with VASP, so a repeat in VASP isn't wholly independent. "}, "run_times": ["melt and quench of 2 cells with the learned potential PET-MAD, 64 runs (154 atoms): 1,901 to 5,498 s each on 4 vCPUs (AMD EPYC, Intel Xeon).", "r²SCAN relaxation in our DFT code, 128 runs (154 atoms): 103 to 530 s each on 16 vCPUs (AMD EPYC, Intel Xeon).", "HSE06 single point in our DFT code, 4 runs (154 atoms): 610 to 1,066 s each on 16 vCPUs (AMD EPYC, Intel Xeon)."]}